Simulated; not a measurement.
{"material": "YZn on Si(110)", "family": "metallic compounds on silicon and germanium", "design": {"semiconductor": "Si", "face": "(110)", "contact": "YZn"}, "name": "YZn on Si(110)", "semiconductor": "Si", "semiconductor_face": "(110)", "contact": "YZn", "contact_structure": "relaxed from COD 1541248", "contact_space_group": "Pm-3m", "spin": "none, so any magnetic order is left out", "terminating_element": null, "segregated_element": null, "method": "Periodic cells of alternating semiconductor and contact, each with two interfaces and its own orientation of the contact, which takes the strain. The learned potential PET-MAD chose each cell's endings and arrangement. Our DFT code then relaxed all but the semiconductor's middle in r²SCAN (PAW, 480 eV). A barrier joins r²SCAN's Fermi level to the bulk's HSE06 band edges through the electrostatic potential in that middle, with spin–orbit coupling in the valence edge. It and the interface energy are means of the cell's two interfaces. The interface energy is against the bulk semiconductor and the strained contact, whose strain energy is the learned potential's, at the chemical potentials given, which are in the middle of any range that is left free, and against the pure element for any added atoms. That with no reservoir has each cell at the potentials that favour it least, of those that the two crystals allow. A relaxation has settled once its forces are under 0.12 eV/Å and the next step promises under 0.03 eV, or once they are under 0.35 eV/Å and two steps have gained under 0.03 eV.", "check_against_measurements": {"summary": "This method failed its comparison with measurements on such contacts. Against published barriers of 12 compound contacts on Si and Ge, half of them sputtered nitrides and most with one reading, it was 0.30 eV off (root mean square). The difference between two contacts was 0.36 eV off, which is worse than the 0.26 eV of predicting none, and had the right sign in only 7 of 18 pairs that differ by 0.2 eV or more. Three of the nitrides, including the worst miss, had an amorphous layer at the interface, which the calculation lacks, but it fails without them too. SiGe and interface energies are unchecked. So these values are this method's, and aren't known to be a real contact's.", "properties": {}}, "notes": ["every interface is clean and at 0 K; the search lets the outer 3 to 4 Å of each crystal mix, which for a reactive metal can take up most or all of the contact, as that may be only 11 Å thick", "the search is short and can miss the lowest arrangement, and the barriers have no image lowering or band bending", "the k-mesh is shifted to leave out the zone's centre, so states at a band's very edge aren't sampled; a negative barrier means that the Fermi level lies in the band, and its size is rough", "VASP supplied the band edges' small steps from the k-mesh to the true extrema, and the spin–orbit shift"], "caution": "Some of these results are doubtful; see the notes after them.", "electron_barrier_eV": 0.31, "hole_barrier_eV": 0.81, "hse06_band_gap_eV": 1.12, "interface_energy_J_per_m2": -0.21, "interface_energy_with_no_reservoir_J_per_m2": -0.05, "values_are": "means over the cells", "cells_without_a_result": 0, "barrier_standard_error_eV": 0.1, "barrier_standard_error_is": "from the 0.14 eV by which such a contact's cells usually scatter", "chemical_potentials_against_the_elements_eV": {"Si": 0.0, "Y": -0.41, "Zn": -0.41}, "cells": [{"contact_face": "(210)", "contact_strains_percent": [1.7, -3.5], "area_angstrom2": 83.7, "formula": "Si97Y26Zn22", "electron_barrier_eV": 0.35, "hole_barrier_eV": 0.77, "interface_energy_J_per_m2": -0.01, "depth_of_the_deepest_atom_whose_bonding_differs_from_the_bulks_angstrom": 3.6, "k_mesh": [4, 4, 1], "largest_force_eV_per_angstrom": 0.067, "relaxation_settled": true, "thickest_mixed_layer_angstrom": 3.7, "contact_atoms": 48, "contact_atoms_over_3.6_angstrom_from_the_semiconductors": 18, "structure_from_the_learned_potential": {"lattice_angstrom": [[7.693, 0.0, 0.0], [0.0, 10.879, 0.0], [-0.479, -4.035, 36.133]], "species": ["Y", "Y", "Y", "Zn", "Zn", "Zn", "Zn", "Y", "Y", "Zn", "Zn", "Zn", "Si", "Y", "Y", "Y", "Si", "Si", "Si", "Si", "Y", "Y", "Si", "Si", "Si", "Si", "Si", "Si", "Si", "Si", "Si", "Si", "Si", "Si", "Si", "Si", "Si", "Si", "Si", "Si", "Si", "Si", "Si", "Si", "Si", "Si", "Si", "Si", "Si", "Si", "Si", "Si", "Si", "Si", "Si", "Si", "Si", "Si", "Si", "Si", "Si", "Si", "Si", "Si", "Si", "Si", "Si", "Si", "Si", "Si", "Si", "Si", "Si", "Si", "Si", "Si", "Si", "Si", "Si", "Si", "Si", "Si", "Si", "Si", "Si", "Si", "Si", "Si", "Si", "Si", "Si", "Si", "Si", "Si", "Si", "Si", "Si", "Si", "Si", "Si", "Si", "Si", "Si", "Si", "Si", "Si", "Si", "Y", "Si", "Si", "Y", "Si", "Y", "Y", "Zn", "Y", "Si", "Si", "Zn", "Y", "Y", "Si", "Si", "Zn", "Zn", "Zn", "Y", "Zn", "Y", "Y", "Zn", "Zn", "Zn", "Y", "Y", "Y", "Zn", "Zn", "Zn", "Y", "Y", "Y", "Zn", "Zn", "Zn"], "cartesian_positions_angstrom": [[6.069, 2.602, -15.413], [5.555, 6.309, -15.734], [6.079, 9.743, -15.791], [0.469, 7.51, -15.56], [8.158, 4.625, -15.407], [0.688, 0.618, -15.474], [2.64, 5.962, -15.03], [2.508, 9.363, -14.681], [2.42, 2.719, -14.188], [4.465, 0.696, -13.89], [4.655, 4.657, -13.696], [6.897, 7.908, -13.411], [4.995, 9.379, -13.067], [-0.096, 4.965, -12.474], [7.259, 0.69, -12.663], [3.831, 6.918, -12.148], [5.247, 2.62, -12.265], [1.153, 7.887, -11.989], [3.416, 3.971, -11.627], [1.548, 2.487, -11.463], [2.626, 10.449, -11.625], [6.246, 9.106, -10.524], [5.587, 6.556, -9.663], [1.698, 6.871, -9.795], [5.916, 1.515, -9.868], [-0.105, 5.312, -9.639], [3.582, 5.318, -9.653], [2.136, 1.517, -9.402], [4.082, 0.107, -9.384], [7.938, 0.204, -9.634], [5.732, 8.067, -7.73], [3.871, 9.498, -7.621], [5.8, 2.76, -7.804], [1.912, 8.177, -7.787], [3.838, 4.094, -7.666], [1.939, 2.786, -7.504], [7.708, 4.104, -7.661], [7.673, 9.53, -7.769], [5.807, 6.798, -5.751], [5.753, 1.39, -5.835], [1.919, 6.823, -5.818], [1.906, 1.3, -5.722], [-0.05, -0.016, -5.802], [0.013, 5.445, -5.753], [3.85, 0.003, -5.732], [3.87, 5.477, -5.767], [0.0, 9.519, -3.846], [0.0, 4.08, -3.846], [3.846, 9.519, -3.846], [3.846, 4.08, -3.846], [1.923, 2.72, -3.846], [1.923, 8.159, -3.846], [5.77, 2.72, -3.846], [5.77, 8.159, -3.846], [1.923, 1.36, -1.923], [1.923, 6.8, -1.923], [5.77, 1.36, -1.923], [5.77, 6.8, -1.923], [3.846, 5.44, -1.923], [3.846, 0.0, -1.923], [0.0, 5.44, -1.923], [0.0, 0.0, -1.923], [3.846, 4.08, 0.0], [3.846, 9.519, 0.0], [0.0, 4.08, 0.0], [0.0, 9.519, 0.0], [5.77, 8.159, 0.0], [5.77, 2.72, 0.0], [1.923, 8.159, 0.0], [1.923, 2.72, 0.0], [5.77, 6.8, 1.923], [5.77, 1.36, 1.923], [1.923, 6.8, 1.923], [1.923, 1.36, 1.923], [0.0, 0.0, 1.923], [0.0, 5.44, 1.923], [3.846, 0.0, 1.923], [3.846, 5.44, 1.923], [0.0, 9.519, 3.846], [0.0, 4.08, 3.846], [3.846, 9.519, 3.846], [3.846, 4.08, 3.846], [1.923, 2.72, 3.846], [1.923, 8.159, 3.846], [5.77, 2.72, 3.846], [5.77, 8.159, 3.846], [1.965, 1.374, 5.881], [1.907, 6.784, 5.708], [5.786, 1.324, 5.786], [5.705, 6.844, 5.805], [3.834, 5.46, 5.738], [3.835, -0.083, 5.907], [-0.05, 5.513, 5.655], [0.036, 0.013, 5.741], [0.214, 4.087, 7.453], [5.82, 2.754, 7.665], [1.742, 8.004, 7.688], [7.596, 9.49, 7.612], [3.895, 4.112, 7.636], [5.69, 8.111, 7.833], [2.031, 2.675, 7.9], [3.692, 9.429, 7.991], [0.795, 5.943, 8.83], [6.263, 6.521, 9.572], [5.516, 1.363, 9.591], [7.361, 10.836, 9.502], [4.403, 5.022, 9.72], [0.023, 3.267, 10.257], [2.262, 5.605, 10.682], [3.709, 10.524, 10.2], [0.753, 8.313, 10.575], [1.546, 0.526, 10.786], [3.651, 2.776, 11.393], [4.299, 7.758, 11.309], [6.76, 6.14, 12.043], [6.407, 0.085, 12.207], [4.418, 5.353, 12.905], [1.029, 1.972, 12.638], [6.437, 3.841, 12.96], [1.588, 5.084, 13.435], [2.295, 10.038, 13.343], [-0.122, 8.22, 13.339], [5.094, 8.915, 13.909], [3.498, 7.183, 14.362], [2.632, 2.038, 14.431], [4.463, 3.758, 14.753], [6.319, 6.194, 15.13], [4.719, 0.486, 14.667], [7.215, 2.246, 15.219], [7.015, 9.751, 15.795], [1.832, 0.24, 16.152], [1.811, 3.808, 16.202], [1.415, 7.58, 15.682], [4.043, 1.954, 17.04], [3.788, 5.739, 17.264], [3.869, 9.123, 16.775], [5.992, 0.143, 18.304], [6.122, 3.868, 17.801], [6.041, 7.682, 18.091], [0.736, 1.894, 18.352], [0.628, 5.725, 18.122], [0.903, 9.23, 18.52], [3.271, 0.023, 19.344], [2.862, 3.789, 19.176], [3.206, 7.724, 19.648]]}, "structure_relaxed_in_r2scan": {"lattice_angstrom": [[7.693, 0.0, 0.0], [0.0, 10.879, 0.0], [-0.533, -4.077, 36.123]], "species": ["Y", "Y", "Y", "Zn", "Zn", "Zn", "Zn", "Y", "Y", "Zn", "Zn", "Zn", "Si", "Y", "Y", "Y", "Si", "Si", "Si", "Si", "Y", "Y", "Si", "Si", "Si", "Si", "Si", "Si", "Si", "Si", "Si", "Si", "Si", "Si", "Si", "Si", "Si", "Si", "Si", "Si", "Si", "Si", "Si", "Si", "Si", "Si", "Si", "Si", "Si", "Si", "Si", "Si", "Si", "Si", "Si", "Si", "Si", "Si", "Si", "Si", "Si", "Si", "Si", "Si", "Si", "Si", "Si", "Si", "Si", "Si", "Si", "Si", "Si", "Si", "Si", "Si", "Si", "Si", "Si", "Si", "Si", "Si", "Si", "Si", "Si", "Si", "Si", "Si", "Si", "Si", "Si", "Si", "Si", "Si", "Si", "Si", "Si", "Si", "Si", "Si", "Si", "Si", "Si", "Si", "Si", "Si", "Si", "Y", "Si", "Si", "Y", "Si", "Y", "Y", "Zn", "Y", "Si", "Si", "Zn", "Y", "Y", "Si", "Si", "Zn", "Zn", "Zn", "Y", "Zn", "Y", "Y", "Zn", "Zn", "Zn", "Y", "Y", "Y", "Zn", "Zn", "Zn", "Y", "Y", "Y", "Zn", "Zn", "Zn"], "cartesian_positions_angstrom": [[6.05, 2.604, -15.434], [5.517, 6.394, -15.66], [6.096, 9.798, -15.798], [0.432, 7.578, -15.686], [8.144, 4.636, -15.427], [0.731, 0.587, -15.516], [2.618, 5.983, -15.036], [2.483, 9.274, -14.619], [2.399, 2.675, -14.183], [4.456, 0.652, -13.901], [4.578, 4.668, -13.728], [6.957, 7.973, -13.428], [4.997, 9.366, -13.074], [-0.185, 4.95, -12.523], [7.281, 0.773, -12.661], [3.864, 6.91, -12.128], [5.191, 2.613, -12.429], [1.186, 7.867, -11.983], [3.444, 3.959, -11.623], [1.499, 2.606, -11.425], [2.607, 10.49, -11.62], [6.24, 9.091, -10.533], [5.629, 6.52, -9.654], [1.7, 6.856, -9.799], [5.934, 1.514, -9.869], [-0.058, 5.274, -9.675], [3.598, 5.313, -9.645], [2.11, 1.522, -9.438], [4.096, 0.103, -9.398], [7.929, 0.178, -9.61], [5.718, 8.047, -7.742], [3.859, 9.509, -7.624], [5.805, 2.738, -7.811], [1.924, 8.154, -7.797], [3.845, 4.081, -7.661], [1.937, 2.77, -7.519], [7.708, 4.098, -7.674], [7.68, 9.497, -7.764], [5.801, 6.795, -5.757], [5.753, 1.389, -5.83], [1.935, 6.828, -5.813], [1.901, 1.301, -5.722], [-0.053, -0.03, -5.804], [0.026, 5.446, -5.764], [3.856, -0.003, -5.731], [3.865, 5.466, -5.766], [0.0, 9.519, -3.846], [0.0, 4.08, -3.846], [3.846, 9.519, -3.846], [3.846, 4.08, -3.846], [1.923, 2.72, -3.846], [1.923, 8.159, -3.846], [5.77, 2.72, -3.846], [5.77, 8.159, -3.846], [1.923, 1.36, -1.923], [1.923, 6.8, -1.923], [5.77, 1.36, -1.923], [5.77, 6.8, -1.923], [3.846, 5.44, -1.923], [3.846, 0.0, -1.923], [0.0, 5.44, -1.923], [0.0, 0.0, -1.923], [3.846, 4.08, 0.0], [3.846, 9.519, 0.0], [0.0, 4.08, 0.0], [0.0, 9.519, 0.0], [5.77, 8.159, 0.0], [5.77, 2.72, 0.0], [1.923, 8.159, 0.0], [1.923, 2.72, 0.0], [5.77, 6.8, 1.923], [5.77, 1.36, 1.923], [1.923, 6.8, 1.923], [1.923, 1.36, 1.923], [0.0, 0.0, 1.923], [0.0, 5.44, 1.923], [3.846, 0.0, 1.923], [3.846, 5.44, 1.923], [0.0, 9.519, 3.846], [0.0, 4.08, 3.846], [3.846, 9.519, 3.846], [3.846, 4.08, 3.846], [1.923, 2.72, 3.846], [1.923, 8.159, 3.846], [5.77, 2.72, 3.846], [5.77, 8.159, 3.846], [1.97, 1.387, 5.883], [1.911, 6.794, 5.702], [5.785, 1.328, 5.785], [5.709, 6.857, 5.804], [3.841, 5.457, 5.736], [3.835, -0.074, 5.906], [-0.043, 5.517, 5.66], [0.041, 0.02, 5.75], [0.248, 4.096, 7.452], [5.838, 2.775, 7.643], [1.748, 8.0, 7.696], [7.581, 9.494, 7.628], [3.917, 4.125, 7.631], [5.684, 8.109, 7.843], [2.065, 2.678, 7.898], [3.684, 9.449, 8.023], [0.834, 5.952, 8.87], [6.273, 6.512, 9.579], [5.438, 1.391, 9.539], [7.24, 10.802, 9.536], [4.438, 5.006, 9.733], [0.003, 3.25, 10.199], [2.301, 5.568, 10.716], [3.615, 10.507, 10.282], [0.736, 8.324, 10.571], [1.448, 0.557, 10.801], [3.601, 2.766, 11.373], [4.327, 7.766, 11.335], [6.8, 6.138, 12.077], [6.327, 0.128, 12.19], [4.45, 5.356, 12.906], [0.934, 2.01, 12.657], [6.53, 3.85, 12.962], [1.651, 5.048, 13.453], [2.257, 10.042, 13.278], [-0.251, 8.285, 13.332], [5.064, 8.976, 13.898], [3.563, 7.171, 14.421], [2.575, 2.022, 14.422], [4.474, 3.685, 14.671], [6.384, 6.181, 15.141], [4.641, 0.474, 14.698], [7.151, 2.224, 15.269], [6.969, 9.758, 15.823], [1.857, 0.191, 16.102], [1.784, 3.777, 16.212], [1.458, 7.684, 15.66], [4.059, 1.95, 17.084], [3.842, 5.698, 17.209], [3.886, 9.099, 16.854], [6.072, 0.246, 18.39], [6.184, 3.814, 17.944], [6.103, 7.598, 18.054], [0.811, 1.867, 18.334], [0.695, 5.748, 18.083], [0.9, 9.24, 18.482], [3.233, 0.015, 19.361], [2.859, 3.825, 19.112], [3.078, 7.666, 19.667]]}}, {"contact_face": "(110)", "contact_strains_percent": [-6.6, -6.6], "area_angstrom2": 62.8, "formula": "Si73Y27Zn24", "electron_barrier_eV": 0.26, "hole_barrier_eV": 0.86, "interface_energy_J_per_m2": -0.4, "rough_electron_barriers_at_the_semiconductors_upper_and_lower_faces_from_the_field_in_its_middle_eV": [0.46, 0.07], "depth_of_the_deepest_atom_whose_bonding_differs_from_the_bulks_angstrom": 5.6, "k_mesh": [4, 4, 1], "largest_force_eV_per_angstrom": 0.073, "relaxation_settled": true, "thickest_mixed_layer_angstrom": 4.4, "contact_atoms": 51, "contact_atoms_over_3.6_angstrom_from_the_semiconductors": 26, "structure_from_the_learned_potential": {"lattice_angstrom": [[3.846, 5.44, 0.0], [-7.693, 5.44, 0.0], [5.729, 0.457, 40.342]], "species": ["Zn", "Zn", "Y", "Y", "Y", "Y", "Zn", "Zn", "Y", "Zn", "Zn", "Zn", "Zn", "Y", "Y", "Si", "Si", "Si", "Si", "Y", "Y", "Si", "Si", "Si", "Si", "Si", "Y", "Si", "Si", "Si", "Si", "Si", "Si", "Si", "Si", "Si", "Si", "Si", "Si", "Si", "Si", "Si", "Si", "Si", "Si", "Si", "Si", "Si", "Si", "Si", "Si", "Si", "Si", "Si", "Si", "Si", "Si", "Si", "Si", "Si", "Si", "Si", "Si", "Si", "Si", "Si", "Si", "Si", "Si", "Si", "Si", "Si", "Si", "Si", "Si", "Si", "Si", "Si", "Si", "Si", "Si", "Si", "Si", "Y", "Si", "Si", "Si", "Si", "Y", "Y", "Si", "Si", "Zn", "Si", "Y", "Y", "Zn", "Zn", "Zn", "Si", "Y", "Y", "Zn", "Zn", "Zn", "Zn", "Y", "Y", "Y", "Zn", "Y", "Zn", "Y", "Zn", "Y", "Zn", "Y", "Zn", "Y", "Zn", "Y", "Zn", "Y", "Zn"], "cartesian_positions_angstrom": [[3.6, 5.839, -15.712], [-6.499, 7.809, -16.154], [0.1, 5.537, -16.711], [-5.21, 5.122, -16.612], [-2.959, 7.626, -16.506], [-1.654, 2.778, -16.669], [-0.328, 8.158, -15.139], [-2.583, 4.94, -14.861], [-4.984, 9.121, -14.28], [-4.584, 6.271, -14.009], [-0.11, 4.088, -14.293], [-2.174, 9.706, -13.994], [1.255, 6.354, -14.12], [0.138, 1.411, -12.809], [-1.827, 6.982, -12.71], [-1.665, 3.998, -12.524], [-3.459, 9.44, -11.784], [-4.734, 7.404, -11.796], [1.06, 7.482, -11.889], [-4.379, 4.486, -11.257], [1.185, 4.558, -11.51], [-6.366, 7.389, -9.995], [-1.647, 5.208, -10.45], [-3.706, 10.774, -9.804], [-1.768, 1.334, -9.772], [-1.025, 7.521, -9.734], [-3.66, 6.775, -9.022], [0.155, 5.612, -9.092], [-3.81, 4.12, -7.95], [1.868, 2.798, -7.732], [-1.916, 2.7, -7.784], [-0.04, 4.074, -7.438], [-3.819, 9.59, -7.736], [-1.853, 8.291, -7.55], [-1.946, 6.796, -5.747], [-5.734, 6.791, -5.824], [-1.921, 1.384, -5.803], [-3.829, 5.389, -5.856], [-0.004, 0.024, -5.776], [-0.0, 5.501, -5.643], [-3.846, 4.08, -3.846], [-3.846, 9.519, -3.846], [0.0, 4.08, -3.846], [-1.923, 8.159, -3.846], [1.923, 2.72, -3.846], [-1.923, 2.72, -3.846], [-1.923, 6.8, -1.923], [-5.77, 6.8, -1.923], [-1.923, 1.36, -1.923], [-3.846, 5.44, -1.923], [0.0, 0.0, -1.923], [0.0, 5.44, -1.923], [-3.846, 4.08, 0.0], [-3.846, 9.519, 0.0], [0.0, 4.08, 0.0], [-1.923, 8.159, 0.0], [1.923, 2.72, 0.0], [-1.923, 2.72, 0.0], [-1.923, 6.8, 1.923], [-5.77, 6.8, 1.923], [-1.923, 1.36, 1.923], [-3.846, 5.44, 1.923], [0.0, 0.0, 1.923], [0.0, 5.44, 1.923], [-3.846, 4.08, 3.846], [-3.846, 9.519, 3.846], [0.0, 4.08, 3.846], [-1.923, 8.159, 3.846], [1.923, 2.72, 3.846], [-1.923, 2.72, 3.846], [-1.918, 6.816, 5.81], [-5.807, 6.774, 5.75], [-1.96, 1.33, 5.698], [-3.862, 5.502, 5.707], [-0.038, -0.028, 5.834], [-0.04, 5.364, 5.882], [-1.665, 3.231, 6.992], [-0.207, 2.497, 8.645], [-5.638, 7.939, 7.765], [-1.908, 8.19, 7.764], [-3.797, 4.117, 7.568], [-3.907, 9.566, 7.862], [0.643, 4.591, 8.087], [-2.996, 1.841, 9.23], [-1.971, 6.733, 9.657], [-3.608, 5.088, 9.688], [-5.341, 6.854, 9.908], [2.541, 5.041, 9.866], [-6.322, 4.159, 10.702], [-0.444, 4.362, 10.901], [0.119, 1.434, 10.786], [-0.832, 7.236, 11.652], [-3.307, 3.682, 11.56], [-5.414, 8.73, 11.507], [-3.574, 6.53, 12.49], [-1.886, 1.068, 12.711], [-6.518, 5.992, 13.21], [-3.984, 9.402, 13.382], [-2.096, 3.938, 13.554], [-0.733, 5.852, 13.59], [-4.918, 3.321, 14.204], [0.909, 3.353, 14.323], [-5.131, 6.116, 15.326], [-1.797, 2.69, 15.604], [0.601, 6.115, 15.639], [-3.717, 8.149, 15.494], [-0.297, 0.152, 15.96], [-2.275, 5.56, 16.132], [-5.556, 3.764, 17.775], [0.508, 1.047, 18.716], [-2.551, 1.658, 18.287], [-2.993, 4.496, 19.047], [-4.472, 7.057, 18.13], [2.927, 4.397, 18.662], [0.114, 3.853, 17.938], [-1.562, 6.576, 19.052], [-4.166, 2.784, 21.343], [-5.479, 5.346, 20.511], [-0.753, 0.363, 21.211], [-1.334, 3.282, 20.727], [-2.745, 5.829, 21.768], [-3.165, 8.598, 20.491], [1.591, 2.82, 21.118], [0.123, 5.395, 20.667]]}, "structure_relaxed_in_r2scan": {"lattice_angstrom": [[3.846, 5.44, 0.0], [-7.693, 5.44, 0.0], [5.784, 0.516, 40.332]], "species": ["Zn", "Zn", "Y", "Y", "Y", "Y", "Zn", "Zn", "Y", "Zn", "Zn", "Zn", "Zn", "Y", "Y", "Si", "Si", "Si", "Si", "Y", "Y", "Si", "Si", "Si", "Si", "Si", "Y", "Si", "Si", "Si", "Si", "Si", "Si", "Si", "Si", "Si", "Si", "Si", "Si", "Si", "Si", "Si", "Si", "Si", "Si", "Si", "Si", "Si", "Si", "Si", "Si", "Si", "Si", "Si", "Si", "Si", "Si", "Si", "Si", "Si", "Si", "Si", "Si", "Si", "Si", "Si", "Si", "Si", "Si", "Si", "Si", "Si", "Si", "Si", "Si", "Si", "Si", "Si", "Si", "Si", "Si", "Si", "Si", "Y", "Si", "Si", "Si", "Si", "Y", "Y", "Si", "Si", "Zn", "Si", "Y", "Y", "Zn", "Zn", "Zn", "Si", "Y", "Y", "Zn", "Zn", "Zn", "Zn", "Y", "Y", "Y", "Zn", "Y", "Zn", "Y", "Zn", "Y", "Zn", "Y", "Zn", "Y", "Zn", "Y", "Zn", "Y", "Zn"], "cartesian_positions_angstrom": [[3.565, 5.85, -15.736], [-6.495, 7.798, -16.107], [0.08, 5.577, -16.705], [-5.22, 5.114, -16.611], [-2.974, 7.622, -16.491], [-1.635, 2.776, -16.696], [-0.298, 8.188, -15.119], [-2.579, 4.902, -14.831], [-5.008, 9.161, -14.265], [-4.556, 6.283, -14.006], [-0.135, 4.076, -14.29], [-2.175, 9.694, -13.99], [1.254, 6.361, -14.132], [0.133, 1.402, -12.776], [-1.832, 6.974, -12.69], [-1.687, 3.984, -12.52], [-3.463, 9.433, -11.808], [-4.738, 7.425, -11.813], [1.046, 7.485, -11.902], [-4.37, 4.49, -11.298], [1.182, 4.563, -11.504], [-6.367, 7.425, -10.005], [-1.657, 5.209, -10.456], [-3.694, 10.779, -9.818], [-1.78, 1.351, -9.771], [-1.017, 7.54, -9.746], [-3.667, 6.776, -9.075], [0.143, 5.62, -9.089], [-3.818, 4.12, -7.973], [1.865, 2.791, -7.728], [-1.916, 2.71, -7.786], [-0.034, 4.074, -7.436], [-3.809, 9.59, -7.749], [-1.848, 8.28, -7.558], [-1.963, 6.791, -5.741], [-5.73, 6.778, -5.819], [-1.922, 1.396, -5.807], [-3.832, 5.359, -5.852], [-0.008, 0.02, -5.782], [-0.006, 5.505, -5.646], [-3.846, 4.08, -3.846], [-3.846, 9.519, -3.846], [0.0, 4.08, -3.846], [-1.923, 8.159, -3.846], [1.923, 2.72, -3.846], [-1.923, 2.72, -3.846], [-1.923, 6.8, -1.923], [-5.77, 6.8, -1.923], [-1.923, 1.36, -1.923], [-3.846, 5.44, -1.923], [0.0, 0.0, -1.923], [0.0, 5.44, -1.923], [-3.846, 4.08, 0.0], [-3.846, 9.519, 0.0], [0.0, 4.08, 0.0], [-1.923, 8.159, 0.0], [1.923, 2.72, 0.0], [-1.923, 2.72, 0.0], [-1.923, 6.8, 1.923], [-5.77, 6.8, 1.923], [-1.923, 1.36, 1.923], [-3.846, 5.44, 1.923], [0.0, 0.0, 1.923], [0.0, 5.44, 1.923], [-3.846, 4.08, 3.846], [-3.846, 9.519, 3.846], [0.0, 4.08, 3.846], [-1.923, 8.159, 3.846], [1.923, 2.72, 3.846], [-1.923, 2.72, 3.846], [-1.922, 6.812, 5.806], [-5.818, 6.781, 5.749], [-1.995, 1.311, 5.688], [-3.877, 5.505, 5.701], [-0.046, -0.019, 5.826], [-0.06, 5.333, 5.905], [-1.653, 3.268, 6.937], [-0.185, 2.489, 8.591], [-5.623, 7.951, 7.762], [-1.898, 8.187, 7.755], [-3.783, 4.127, 7.561], [-3.89, 9.578, 7.859], [0.698, 4.611, 8.12], [-2.98, 1.862, 9.202], [-1.957, 6.715, 9.636], [-3.578, 5.068, 9.689], [-5.356, 6.844, 9.905], [2.55, 5.076, 9.845], [-6.344, 4.167, 10.664], [-0.498, 4.386, 10.864], [0.122, 1.524, 10.795], [-0.862, 7.256, 11.651], [-3.314, 3.658, 11.544], [-5.415, 8.751, 11.465], [-3.569, 6.533, 12.476], [-1.893, 1.026, 12.655], [-6.475, 5.949, 13.183], [-4.026, 9.366, 13.377], [-2.136, 3.973, 13.574], [-0.762, 5.872, 13.575], [-4.943, 3.326, 14.202], [0.854, 3.35, 14.219], [-5.134, 6.101, 15.337], [-1.827, 2.684, 15.607], [0.596, 6.081, 15.602], [-3.74, 8.152, 15.509], [-0.291, 0.141, 15.928], [-2.267, 5.55, 16.155], [-5.541, 3.79, 17.761], [0.537, 1.026, 18.689], [-2.537, 1.636, 18.256], [-2.974, 4.477, 19.043], [-4.44, 7.048, 18.12], [2.93, 4.39, 18.612], [0.143, 3.824, 17.88], [-1.537, 6.588, 19.06], [-4.207, 2.807, 21.353], [-5.479, 5.345, 20.52], [-0.74, 0.36, 21.167], [-1.339, 3.284, 20.678], [-2.734, 5.817, 21.752], [-3.161, 8.585, 20.453], [1.554, 2.846, 21.058], [0.099, 5.397, 20.642]]}}], "notes_on_the_results": {"notes": ["at electron barriers under 0.11 eV the Fermi level is inside r²SCAN's own conduction band, whose electrons may hold the barrier up", "in all of its cells the two crystals have mixed, so the interface isn't abrupt: the barrier there is that of the mixed layer found, and not of the contact's own crystal and face, and the interface energy includes the heat of that reaction, as far as this thin cell and short search let it go", "the search could add or remove atoms at the chemical potentials given, as if from a reservoir, and the interface energy includes what that gained; had the two crystals been their only source, with pure elements left over, the same cells would give −0.05 J/m², or less if those elements reacted in turn", "in cell 2 the thin contact has sheared, changed its structure or lost its order, as most atoms in its middle have left its crystal's sites, and the interface energy includes what that gained"]}, "run_times": ["structure search with the learned potential PET-MAD, 2 runs (124 to 145 atoms): 601 to 688 s each on 16 vCPUs (AMD EPYC).", "r²SCAN relaxation in our DFT code, 2 runs (124 to 145 atoms): 122 to 208 s each on 16 vCPUs (AMD EPYC).", "r²SCAN single point in our DFT code (145 atoms): 383 s on 16 vCPUs (AMD EPYC).", "r²SCAN single point in our DFT code (124 atoms): 130 s on 16 vCPUs (AMD EPYC)."]}